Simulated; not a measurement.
{"formula": "Y2(CO3)3", "space_group": "I2_13", "property": "point defect", "of": {"defect": "Cl on O's site", "site": ["O", "12b", 0.4778, 0, 0.25]}, "method": {"name": "r²SCAN supercell at one k-point, searched from several starting structures in PBEsol, relaxed in VASP, given its energies by single points in our DFT code, corrected for its size, and set against HSE06's band edges", "program": "VASP 6.6.1 for the supercells' structures, with our DFT code for their energies, our DFT code for the band edges and the permittivity, and pydefect 0.10.1 for the correction", "known_error": "Twenty donors' levels were 0.15 eV from measured ones on average, but the seven deeper than 0.1 eV were 0.4 off and the worst 1.4; formation energies were 0.5 eV off for Schottky and Frenkel pairs, nearly all in halides, and a like calculation of neutral oxygen vacancies was 0.8 eV off. All those tests but the oxygen vacancies' had VASP's energies for the supercells, and not our DFT code's. The cells weren't relaxed again in our DFT code, which would usually change the energies only slightly. A capture's relaxation and emission peak are more sensitive to that."}, "notes": ["A charge more negative than −1 would be unusual for this defect, and isn't counted. Its last electrons may be trapped on the host's atoms beside it. Whether a charge more negative than −1 is stable isn't known, since that turns on an energy that this method can't give.", "The remaining notes are on the crystal's structure and ground state.", "The gap in r²SCAN is typically 20 to 30% too narrow, by our tests."], "caution": "Some of these results are doubtful; see the notes after them.", "values": {"host_band_gap_eV": 7.73, "stable_charges": [1, 0, -1], "further_charges_may_be_stable": true, "transition_levels": [{"charges": "+1/0", "above_valence_band_eV": 4.25, "below_conduction_band_eV": 3.48}, {"charges": "0/-1", "above_valence_band_eV": 4.56, "below_conduction_band_eV": 3.17}], "formation_energy_with_fermi_level_at_valence_band_top_eV": {"+1": -1.98, "0": 2.28, "-1": 6.83}, "formation_energy_with_fermi_level_in_mid_gap_eV": 1.89, "growth_for_these_energies": {"favours_the_defect": "most", "chemical_potentials_from_elements_at_0_K_eV": {"Cl": -1.2, "O": -2.25}, "in_equilibrium_with": ["elemental C", "Cl₂ gas at 1000 K and 1 bar", "solid YCl₃ from the Materials Project"]}, "unpaired_electrons": {"+1": 0, "0": 1, "-1": 0}, "capture_of_a_carrier": {"charge_before": 0, "captures": "hole", "zero_phonon_line_eV": 4.25, "relaxation_energy_eV": 2.72, "mean_phonon_energy_meV": 73, "huang_rhys_factor": 37.5, "classical_barrier_to_nonradiative_capture_eV": 0.22, "emission_peak_if_radiative_eV": 1.53, "emission_width_at_300_K_eV": 1.11}}, "structure": {"cell": {"a": 9.12}, "sites": [["Y", "8a", 0.0281, 0.0281, 0.0281], ["C", "12b", 0.3371, 0, 0.25], ["O", "12b", 0.4778, 0, 0.25], ["O", "24c", 0.0032, 0.3723, 0.2694]], "relaxed_in": "r²SCAN", "starting_structure": "a guess, made by putting other elements into another crystal's structure, and relaxing or resizing it with learned potentials"}, "ground_state": {"method": "r²SCAN", "program": "our DFT code", "energy_above_hull_meV_per_atom": 0, "magnetic_order": "none"}, "notes_on_the_results": {"notes": ["Charges from +1 to −3 were calculated, in a supercell of 112 atoms whose images lie 12.9 Å apart. There, at one mean-value k-point, away from Γ, VASP relaxed 19 defect structures with PBEsol, and then, with r²SCAN, the best at each charge that the defect held. A relaxation stops, often at its first step in the second functional, once it is predicted to gain under 4 meV more in the first or 8 meV in the second, and that gain is counted. One that runs out of steps may have up to 50 meV left. The size correction (after Kumagai and Oba) uses a static permittivity of 7.4. Of two sites it is on the one that is lowest at a charge of +1, by 0.53 eV in PBEsol. Its other charges were started only there, and on another site its levels may differ.", "Aligned by the mean electrostatic potential, HSE06's valence-band top lies 0.86 eV below r²SCAN's, and its conduction-band bottom 0.44 eV above r²SCAN's, whose gap is 6.43 eV with the supercell's settings. Unless it is said below, a deep level stays put while those edges move, so its depth changes by that edge's shift.", "The formation energies and levels are from single points in our DFT code with r²SCAN, at the same k-point, on the structures that VASP relaxed: the perfect cell's and the defect's at charges of +1, 0, −1, −2 and −3. The elements' energies are our DFT code's too, as the chemical potentials are. The structures, the spins, the orbitals that decide which states count and the relaxation that follows a capture are VASP's. So are r²SCAN's own gap and band edges above, and the energy by which the perfect crystal traps a carrier, which therefore compares only roughly with the energies here.", "At a charge of +1, it has 1 C at 1.86 Å, where O had 1 C at 1.28 Å, and lies 0.6 Å off the site. At a charge of 0, with one unpaired electron and 55% of the atoms' spin on one C, it has 1 C at 2.56 Å, 2 Y at 2.80 to 2.82 Å and 4 O at 3.05 to 3.12 Å, where O had 1 C at 1.28 Å, 2 O at 2.20 Å and 2 Y at 2.55 Å, and lies 1.0 Å off the site. At a charge of −1, it has 2 Y at 2.74 Å, 6 O at 3.00 to 3.30 Å and 2 C at 3.24 to 3.27 Å, where O had 1 C at 1.28 Å, 4 O at 2.20 to 3.37 Å and 2 Y at 2.55 Å (of which 1 C is now 3.51 Å away), and lies 1.1 Å off the site, and one C atom has moved 1.2 Å away from the defect's site. At a charge of −2, with one unpaired electron and 63% of the atoms' spin on one C, it has 2 Y at 2.68 Å and 5 O at 3.01 to 3.25 Å, where O had 1 C at 1.28 Å, 3 O at 2.20 to 3.37 Å and 2 Y at 2.55 Å (of which 1 C is now 3.43 Å away), and lies 0.8 Å off the site, and one C atom has moved 1.7 Å away from the defect's site. At a charge of −3, it has 2 Y at 2.68 Å, 5 O at 2.99 to 3.24 Å and 1 C at 3.26 Å, where O had 1 C at 1.28 Å, 2 O at 2.20 to 3.38 Å and 2 Y at 2.55 Å (of which 1 C is now 3.48 Å away), and lies 1.0 Å off the site, and one C atom has moved 1.7 Å away from the defect's site.", "At a charge of 0 the defect can capture a hole from the valence-band top, which frees 4.25 eV. The atoms then move, by 5.5 amu^½ Å in mass-weighted distance, and give 2.72 eV to phonons, so the emission peaks at 1.53 eV. Of that relaxation, 0.41 eV is the correction for the cell's size, mostly for the ions' polarisation beyond it. The motion and its forces are only those within the cell. By the forces that set off that motion, the phonons' mean energy is 73 meV, and so the Huang–Rhys factor is 38. That makes the band 1.05 eV wide at half its height in the cold, and 1.11 eV at 300 K. The two states' parabolas cross 0.22 eV up, which is the classical barrier to capture without light. Any error in HSE06's gap passes into these energies. Stiff modes rule the phonons' mean energy, so the Huang–Rhys factor is a lower bound. The hole is taken from its band's edge, though by this method it first traps itself in this crystal, by 1.45 eV, which would lower the zero-phonon line by as much. In our tests in GaN, this method's emission peaks were 0.15 to 0.9 eV too low.", "At a charge of −3 at least one starting structure didn't settle, or rearranged the whole cell, and is left out.", "These numbers aren't settled, and are only for information. With the Fermi level at the valence-band top, the formation energy came out at 13.22 eV at a charge of −2 and 20.44 eV at −3. Counted from the valence-band top, the runs put the level (−1/−2) at 6.39 eV and the level (−2/−3) at 7.22 eV.", "Cl₂ and O₂ are taken as no richer than at 1000 K and 1 bar, and all else is at 0 K. With the Fermi level less than 1.98 eV above the valence-band top, or less than 0.90 eV below the conduction-band bottom, its energy is below zero, so it would form until it had pushed the Fermi level back. The supercell's shape and volume were held, and the strain around this Cl reaches its images, so the formation energies may be too high or too low.", "Only the nearest neighbours are listed, so longer bonds may be left out. HSE06 often makes so wide a gap too narrow, by a few tenths of an eV or, in the widest, by over 2 eV, so levels may lie further from one edge or both than is given, and one just inside the true gap may be missed. The edges' error also passes into the formation energies of charged states, and of those with a shallow or localised carrier."]}, "run_times": {"this_property": ["Our DFT code, r²SCAN single point (28 atoms, 3×3×3 k-mesh): 11 s on 4 vCPUs (AMD EPYC).", "Our DFT code, HSE06 single point with band energies (28 atoms, 3×3×3 k-mesh, bands at 3 k-points): 75 s on 16 vCPUs (AMD EPYC).", "Our DFT code, r²SCAN single point with band energies (28 atoms, 4×4×4 k-mesh, bands at 4 k-points): 17 s on 4 vCPUs (AMD EPYC).", "Our DFT code, r²SCAN DFPT Γ-point phonons, permittivity and Born charges with their ground state (28 atoms, 3×3×3 k-mesh, further k-points of its own for the field's response): 43 s on 16 vCPUs (AMD EPYC).", "pydefect, finite-size charge corrections, 23 runs: 2 to 3 s each on 4 vCPUs, summing to 49 s.", "Our DFT code, r²SCAN single point, 6 runs (112 atoms, 1 k-point): from 39 s to 2.4 min (spin-polarised, charged cell) on 4 vCPUs (Intel Xeon), summing to 10 min.", "Its runs, timed or not, include those on the perfect crystal, and any on an element, but not those behind its hull of competing phases."]}}